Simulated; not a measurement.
{"formula": "PtCr2Te6", "space_group": "P-31m", "property": "electric field gradients and quadrupole couplings", "method": {"name": "r²SCAN+rVV10", "program": "dft", "known_error": "These runs use the DFT code's usual PAW data, as the ground state did."}, "notes": ["The gradients are for atoms at rest. Vzz is the tensor's principal value of largest size. A coupling is the size of eQVzz/h, for the isotope's tabulated quadrupole moment Q (Stone, IAEA, INDC(NDS)-0833, 2021).", "Spin–orbit coupling is left out, which can move the gradients at and beside Pt and Te. In our tests it moved some heavy elements' by next to nothing, and Bi's in Bi₂Se₃ by over half.", "We haven't compared a gradient at Pt with measurement, so the known error doesn't cover it.", "The gradients are those of the magnetic state, whose order, uneven filling of the orbitals or slight distortion can give a site a gradient or an asymmetry that the structure's symmetry forbids. Where it makes a site's atoms differ, the largest is given. An NQR line leaves out the hyperfine field of that order, which would split it.", "The remaining notes are on the crystal's structure and ground state.", "r²SCAN+rVV10 can give a metal moments that are too large, or that the real one lacks, and can choose the wrong order."], "caution": "Some of these results are doubtful; see the notes after them.", "values": {"sites": {"Pt": {"Vzz_1e21_V_per_m2": 1.58, "asymmetry": 0.0, "Vzz_axis": "along c"}, "Cr": {"Vzz_1e21_V_per_m2": 1.03, "asymmetry": 0.0, "isotope": "53Cr", "quadrupole_coupling_size_MHz": 3.72, "highest_NQR_line_MHz": 1.86}, "Te": {"Vzz_1e21_V_per_m2": 29.1, "asymmetry": 0.2}}}, "structure": {"cell": {"a": 6.813, "c": 5.835}, "sites": [["Pt", "1a", 0, 0, 0], ["Cr", "2c", "1/3", "2/3", 0], ["Te", "6k", 0.3324, 0, 0.2516]], "relaxed_in": "r²SCAN+rVV10", "starting_structure": "a calculated one from the Alexandria database"}, "ground_state": {"method": "r²SCAN+rVV10", "program": "dft", "energy_above_hull_meV_per_atom": 26, "magnetic_order": "antiferromagnetic"}, "notes_on_the_results": {"notes": ["By Löwdin's projections in the DFT code, Pt's d orbitals hold 8.90 electrons, and dxy + dx²−y² − (dxz + dyz)/2 − dz² is +0.01, with z along the axis of Vzz. These counts move charge from anions to cations, so they compare only between sites with like neighbours, and to about 0.03 electron. A positive imbalance makes Vzz more positive, but uneven p orbitals, which aren't counted, often outweigh it.", "The gradient at Pt is what is left of large parts that cancel.", "At Cr and Te, a coarser mesh of k-points may change the gradient by up to a quarter, or by 0.04 × 10²¹ V/m² where it is small."]}, "run_times": {"this_property": ["r²SCAN+rVV10 single point with electric field gradients (18 atoms, 600 k-points, spin-polarised): 91 s on 16 vCPUs (Intel Xeon).", "r²SCAN+rVV10 single point with electric field gradients on a coarser k-mesh as a check (18 atoms, 320 k-points, spin-polarised): 2.0 min on 16 vCPUs (Intel Xeon).", "r²SCAN+rVV10 single point (18 atoms, 320 k-points, spin-polarised): 72 s on 16 vCPUs (AMD EPYC).", "Together these used 76 vCPU-minutes."]}}